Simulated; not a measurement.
{"formula": "CaYMgAg", "space_group": "P4mm", "property": "plasma frequency and Fermi velocity", "method": {"name": "r²SCAN", "program": "The DFT code and BoltzTraP2 26.3.1", "known_error": "In our tests on 28 metals, its plasma frequencies missed the measured ones by 13% in the median and were mostly too high, most of all in the magnets Fe and FeSn, at 1.7 and 2.6 times the measured."}, "notes": ["BoltzTraP2 interpolated the bands from 1176 irreducible k-points. The sums over the Fermi surface are at 300 K, without spin–orbit coupling. The plasma frequency is Drude's, unscreened. All electrons are taken to have one mean free path λ, which isn't calculated. Correlations that make electrons heavier are left out."], "structure": {"cell": {"a": 3.725, "c": 7.73}, "sites": [["Ca", "1a", 0, 0, 0], ["Y", "1a", 0, 0, 0.4575], ["Mg", "1b", 0.5, 0.5, 0.717], ["Ag", "1b", 0.5, 0.5, 0.2496]], "relaxed_in": "r²SCAN", "starting_structure": "a calculated one from the Alexandria database"}, "values": {"plasma_frequency_eV": 3.81, "rms_fermi_velocity_1e5_m_per_s": 4.77, "resistivity_times_mean_free_path_1e-16_ohm_m2": 17.0, "lowest_plasma_frequency_eV": 3.24, "highest_plasma_frequency_eV": 4.06, "resistivity_times_mean_free_path_along_best_axis_1e-16_ohm_m2": 15.6, "resistivity_times_mean_free_path_along_worst_axis_1e-16_ohm_m2": 20.9}, "ground_state": {"method": "r²SCAN", "program": "dft", "energy_above_hull_meV_per_atom": 28, "magnetic_order": "none"}, "notes_on_the_results": {"notes": ["The plasma frequency is 4.06 eV in the ab plane and 3.24 along c, with a root mean square of 3.81. On their own k-mesh, these sums have 0.65 states per eV and atom at the Fermi level.", "The resistivity times λ is 15.6 × 10⁻¹⁶ Ω m² in the ab plane and 20.9 along c, with a harmonic mean of 17.0."]}, "run_times": {"this_property": ["r²SCAN single point with band energies, 6 runs (4 atoms, 432 k-points): from 10 s (bands at 75 k-points) to 24 s (bands at 320 k-points) on 4 vCPUs (AMD EPYC), summing to 1.8 min.", "r²SCAN single point with band energies (4 atoms, 432 k-points, bands at 1,176 k-points): 16 s on 16 vCPUs (Intel Xeon).", "BoltzTraP2, band interpolation and Boltzmann transport, 4 runs (4 atoms, 4 bands): from 7 s (75 irreducible k-points) to 15 s (1,176 irreducible k-points) on 4 vCPUs (AMD EPYC), summing to 38 s.", "Together these used 14 vCPU-minutes."]}}